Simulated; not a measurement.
{"material": "amorphous Zn₇₈Sn₂₂ oxide", "family": "amorphous oxide semiconductors", "design": {"base": "Zn", "second": "Sn", "second_percent": 22, "third": null, "third_percent": 0, "fourth": null, "fourth_percent": 0}, "nominal_atomic_percent": {"O": 54.95, "Sn": 9.91, "Zn": 35.14}, "method": "One cell of this glass, which learned potentials quenched from the melt and DFT then relaxed. One cell's values scatter about the glass's. Springs kept the hot anions from pairing. So fast a quench leaves more disorder than a real glass has, and the composition may really crystallise or unmix. VASP then calculated the cells in r²SCAN+rVV10 at one k-point, without spin. A cell counts as relaxed if no force is over 0.15 eV/Å. A learned potential proposes how the ions follow a strain or a field, and directions in which it slides are pinned. That can leave one cell's modulus a fifth too high. The moduli are Voigt's averages, an upper bound. Neighbours are counted within 1.32 times the cation's usual distance to its three nearest anions, and their means are over the cations. The mean bond length averages each kind of bond's median. The formation energy is from the elements' crystals and molecules, whose runs had their own cutoff and k-meshes, with no correction. The electrons' responses are plain r²SCAN's. ε∞ is from our DFT code, by perturbation theory on a 3×3×3 mesh, with the cells as VASP had relaxed them. The ions' part of κ is VASP's, with Born charges from a finite field at one k-point. The spectrum is VASP's, of independent electrons on a 3×3×3 mesh, with the empty bands raised by HSE06's shift. Tauc's line is fitted where α is 30,000 to 200,000 per cm, and no gap is given where it ends well below the cells' lowest transitions. The index is at 633 nm, from our DFT code's ε∞, with that spectrum's dispersion.", "check_against_measurements": {"summary": "Against measurements on dense films and bulk glasses of oxides and oxynitrides, this method's mean error, and its root-mean-square error in a change, were: density 1% low and 5% (45 cases); Young's modulus 18% low and 21% (29 cases); index 1% high and 3% (34 cases); dielectric constant κ 3% low and 37% (76 cases); Tauc gap 13% low and 23% (31 cases, and 1 with no value). Over amorphous materials of all sorts, they were 1% high and 2% for 50 bond lengths, and 1% high and 13% for 53 coordination numbers. No formation energy or thermal conductivity was compared. Those cases had ε∞ from VASP's finite field at one k-point, so the index and κ with our DFT code's ε∞ haven't been compared with measurements.", "properties": {"density": {"bar": "met", "least_change_taken_as_resolved": "12%"}, "Young's modulus": {"bar": "missed, with an error in a change of 21% (23% among films), against a bar of 11% and 64% for predicting no change", "least_change_taken_as_resolved": "26%"}, "refractive index": {"bar": "missed, with an error in a change of 4.1% among films, against a bar of 3.5% and 19% for predicting no change", "least_change_taken_as_resolved": "7%"}, "dielectric constant κ": {"bar": "missed, with an error in a change of 37% (45% among films), against a bar of 15% and 90% for predicting no change", "least_change_taken_as_resolved": "57%"}, "mean bond length": {"bar": "missed, with an error in a change of 2.7% among films, against a bar of 2% and 22% for predicting no change", "least_change_taken_as_resolved": "4%"}, "mean coordination number": {"bar": "missed, with an error in a change of 13% (15% among films), against a bar of 10% and 69% for predicting no change", "least_change_taken_as_resolved": "17%"}}}, "atoms_in_the_cell": {"O": 55, "Sn": 10, "Zn": 35}, "density_g_per_cm3": 6.0, "youngs_modulus_gpa": 107.15, "mean_coordination": 4.6, "mean_bond_length_angstrom": 2.006, "formation_energy_ev_per_atom": -1.629, "static_dielectric_constant": 14.562, "refractive_index": 2.181, "bulk_modulus_gpa": 116.458, "shear_modulus_gpa": 39.784, "electronic_dielectric_constant": 4.406, "hse06_gap_between_levels_at_gamma_ev": 2.122, "failures": [], "structure_from_the_learned_potential": {"cubic_cell_side_angstrom": 10.681, "positions_angstrom": {"O": [[5.93, 6.384, 3.583], [2.852, 2.189, 0.568], [1.143, 7.584, 0.775], [4.031, 6.18, 1.049], [10.295, 3.789, 4.52], [5.947, 2.086, 7.347], [7.416, 8.942, 4.629], [3.613, 9.606, 0.568], [5.843, 0.924, 9.851], [5.4, 3.149, 1.332], [9.527, 5.367, 10.329], [5.477, 7.812, 6.583], [4.82, 4.207, 9.546], [9.382, 8.035, 9.893], [3.225, 0.043, 8.769], [1.648, 5.039, 10.043], [6.105, 0.969, 4.263], [0.799, 0.768, 5.48], [8.124, 3.926, 2.254], [8.373, 6.375, 5.618], [3.106, 5.639, 7.356], [2.504, 4.038, 2.496], [8.894, 0.964, 4.564], [1.638, 9.413, 3.09], [0.005, 2.591, 10.305], [0.2, 4.906, 2.056], [3.546, 7.58, 9.24], [1.991, 4.074, 5.453], [0.225, 1.925, 2.362], [2.418, 8.637, 6.294], [3.202, 0.945, 3.212], [2.891, 6.228, 4.23], [6.387, 8.792, 9.389], [6.668, 9.442, 1.883], [9.139, 1.922, 7.401], [7.785, 3.486, 4.882], [7.482, 5.882, 8.224], [0.523, 10.401, 0.289], [8.537, 6.688, 2.898], [0.33, 6.761, 7.974], [3.522, 0.988, 6.122], [4.233, 9.029, 3.995], [7.589, 3.09, 9.603], [9.908, 8.939, 5.951], [9.46, 9.357, 2.944], [8.197, 1.302, 1.987], [0.286, 10.637, 7.999], [0.354, 6.86, 4.622], [4.615, 3.464, 4.226], [2.169, 2.661, 7.886], [7.043, 6.243, 0.643], [7.832, 10.413, 7.282], [10.224, 4.316, 7.619], [5.644, 4.529, 6.387], [8.543, 0.337, 10.038]], "Sn": [[1.122, 5.068, 3.897], [9.676, 0.208, 6.337], [1.285, 3.651, 0.853], [0.256, 6.676, 9.966], [7.681, 10.468, 3.329], [3.898, 2.633, 2.534], [9.207, 7.858, 4.375], [6.034, 2.694, 5.401], [7.464, 1.29, 8.572], [9.225, 2.618, 3.326]], "Zn": [[5.537, 5.131, 0.479], [6.606, 6.221, 6.472], [6.868, 7.514, 2.078], [2.151, 10.386, 7.071], [3.44, 5.572, 9.32], [0.275, 9.026, 1.73], [9.336, 3.47, 6.174], [4.493, 9.341, 9.472], [3.494, 9.789, 2.39], [6.689, 8.968, 7.464], [1.122, 0.558, 3.542], [0.649, 1.786, 8.63], [4.63, 2.395, 10.283], [7.615, 7.166, 9.731], [5.706, 8.034, 4.619], [3.986, 1.636, 7.892], [3.781, 4.911, 5.662], [6.909, 10.102, 0.108], [7.543, 5.251, 3.921], [2.004, 2.24, 5.864], [2.325, 0.262, 10.552], [4.391, 0.115, 4.716], [3.631, 7.517, 7.31], [1.489, 4.58, 7.511], [10.007, 9.755, 9.467], [0.716, 7.81, 6.474], [4.175, 5.981, 2.877], [2.392, 8.147, 4.36], [7.279, 2.742, 0.907], [9.885, 1.078, 0.76], [9.272, 6.049, 7.364], [9.389, 3.784, 9.305], [6.316, 4.262, 8.341], [8.994, 5.498, 1.452], [3.041, 7.702, 0.469]]}}, "structure_relaxed_by_dft": {"cubic_cell_side_angstrom": 10.642, "positions_angstrom": {"O": [[5.935, 6.411, 3.634], [2.835, 2.145, 0.505], [1.238, 7.544, 0.8], [3.996, 6.03, 1.141], [10.25, 3.783, 4.539], [6.117, 2.276, 7.365], [7.401, 8.952, 4.669], [3.645, 9.59, 0.536], [5.765, 0.773, 9.681], [5.393, 3.031, 1.184], [9.418, 5.359, 10.284], [5.447, 7.804, 6.568], [4.73, 4.146, 9.434], [9.306, 8.008, 10.251], [3.235, 0.007, 8.581], [1.59, 4.985, 9.978], [6.125, 1.027, 4.146], [0.98, 0.66, 5.541], [8.069, 3.916, 2.302], [8.306, 6.385, 5.631], [2.839, 5.76, 7.353], [2.433, 3.941, 2.476], [8.958, 0.948, 4.561], [1.635, 9.368, 3.051], [10.598, 2.572, 10.269], [0.168, 4.903, 2.019], [3.677, 7.537, 9.27], [2.015, 4.057, 5.396], [0.235, 1.93, 2.37], [2.414, 8.583, 6.258], [3.178, 0.961, 3.21], [2.868, 6.217, 4.151], [6.466, 8.704, 9.331], [6.622, 9.405, 1.895], [9.255, 1.917, 7.43], [7.69, 3.468, 4.938], [7.381, 5.807, 8.207], [0.544, 10.354, 0.277], [8.5, 6.676, 2.906], [0.088, 7.055, 8.093], [4.032, 1.677, 5.844], [4.207, 9.087, 4.024], [7.569, 3.03, 9.637], [9.964, 8.889, 5.906], [9.425, 9.334, 2.941], [8.203, 1.289, 1.988], [0.213, 10.507, 8.025], [0.336, 6.786, 4.625], [4.784, 3.692, 3.85], [2.091, 2.548, 7.805], [6.959, 6.163, 0.688], [7.815, 10.409, 7.21], [10.147, 4.416, 7.588], [5.426, 4.58, 6.3], [8.525, 0.307, 10.004]], "Sn": [[1.114, 5.037, 3.846], [9.671, 0.173, 6.316], [1.243, 3.601, 0.84], [0.235, 6.642, 10.031], [7.652, 10.444, 3.33], [3.896, 2.598, 2.425], [9.171, 7.836, 4.375], [5.832, 2.746, 5.339], [7.467, 1.276, 8.548], [9.185, 2.613, 3.35]], "Zn": [[5.475, 5.047, 0.421], [6.526, 6.177, 6.438], [6.807, 7.472, 2.09], [1.954, 10.199, 7.15], [3.38, 5.546, 9.272], [0.25, 8.953, 1.699], [9.224, 3.506, 6.188], [4.596, 9.365, 9.447], [3.491, 9.775, 2.362], [6.725, 8.916, 7.411], [1.109, 0.533, 3.518], [0.489, 1.77, 8.549], [4.629, 2.304, 10.152], [7.602, 7.064, 9.75], [5.671, 8.057, 4.611], [3.975, 1.637, 7.789], [3.656, 5.085, 5.693], [6.976, 9.978, 0.116], [7.492, 5.215, 3.93], [2.062, 2.223, 5.772], [2.328, 0.235, 10.45], [4.408, 0.192, 4.686], [3.646, 7.569, 7.354], [1.441, 4.444, 7.477], [9.953, 9.604, 9.487], [0.774, 7.591, 6.435], [4.293, 5.643, 2.969], [2.402, 8.117, 4.31], [7.289, 2.732, 0.939], [9.859, 1.044, 0.773], [9.169, 6.131, 7.384], [9.32, 3.789, 9.26], [6.266, 4.168, 8.264], [8.902, 5.486, 1.457], [3.153, 7.626, 0.534]]}}, "run_times": ["melt and quench on the learned potential PET-MAD-S 1.6, 6 runs (100 to 102 atoms): 8,279 to 12,501 s each on 4 vCPUs (AMD EPYC).", "r²SCAN response to a field in our DFT code, 4 runs (100 to 102 atoms): 27 to 28 s each on one H100."]}